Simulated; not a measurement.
{"formula": "Cr2RuIr9", "space_group": "P4/mmm", "property": "magnetocrystalline anisotropy and orbital moments", "method": {"name": "r²SCAN with spin–orbit coupling, in the projected form, by second variation, summed by tetrahedra", "program": "dft", "known_error": "On 20 ferromagnetic metals in our tests, given their measured structures and orders, it had the measured easy direction for 16 and the anisotropy constant within a factor of two for 10, but another order can reverse its sign. r²SCAN has no unique form for spins that can tilt. On 60 random magnets with small cells, in the DFT code but with smearing, older PAW data and coarser k-meshes, the spin–orbit part in its multicollinear form, which we trust less, differed from the projected form's by a median of 21%, and had the other sign for 6. In the projected form, second variation came within 10% of self-consistent runs for 56 of the 58 of those that had both."}, "notes": ["The anisotropy is for 0 K, and includes the dipolar energy. We haven't tested the orbital moments against measurements.", "An element's sites are numbered as they come in the structure.", "The remaining notes are on the crystal's structure and ground state.", "r²SCAN puts the magnetic metals Cr, Fe and Co too low in energy beside many of their compounds, so one that has been made can seem unstable, most of all where that element is among its competing phases.", "r²SCAN can give a metal moments that are too large, or that the real one lacks, and can choose the wrong order."], "caution": "Some of these results are doubtful; see the notes after them.", "structure": {"cell": {"a": 3.813, "c": 11.469}, "sites": [["Cr", "2g", 0, 0, 0.337], ["Ru", "1a", 0, 0, 0], ["Ir", "1c", 0.5, 0.5, 0], ["Ir", "2e", 0, 0.5, 0.5], ["Ir", "2h", 0.5, 0.5, 0.3333], ["Ir", "4i", 0, 0.5, 0.1665]], "relaxed_in": "r²SCAN", "starting_structure": "a calculated one from the Alexandria database"}, "values": {"anisotropy_constant_MJ_per_m3": 0.37, "anisotropy_energy_meV_per_magnetic_atom": 0.19, "easy_axis": "c", "direction_is_clear_of_the_k_point_error": true, "orbital_moments_μB": {"spins along c": {"Cr": 0.054, "Ir2": 0.078, "Ir3": 0.082, "Ir4": 0.034}, "spins along a": {"Cr": 0.058, "Ir2": 0.086, "Ir3": 0.065, "Ir4": 0.04}}}, "ground_state": {"method": "r²SCAN", "program": "dft", "energy_above_hull_meV_per_atom": 5, "magnetic_order": "antiferromagnetic"}, "notes_on_the_results": {"notes": ["In the calculated order, spins are parallel out to 7.63 Å, and opposed in all of the Cr–Cr pairs at 7.73 Å and in none at 8.49 Å. The real crystal's pattern can be another.", "Spin–orbit coupling is added to the collinear state by second variation. In r²SCAN the spin moments within atomic spheres are Cr ±2.50, Ir2 ±0.30, Ir3 ±0.25, Ir4 ±0.16 μB.", "The easy axis is c. Spins at right angles to it, along a, cost 0.190 meV per magnetic atom more, so K = 0.365 MJ/m³, to within about 0.172 from the k-points and how they are summed.", "In meV per magnetic atom, the energy along a less that along c is made of +0.034 from spin–orbit coupling in second variation with smearing, +0.179 from removing the smearing and −0.022 from the dipolar fields between the atoms (without a sample's shape). Half the change in each element's spin–orbit energy is Cr +0.049, Ru +0.184, Ir +0.381. That splits what two elements cause together equally between them, and would add up to the first part if second order were exact. Here the shares add up to +0.614, which is far from it, so they are at best a rough guide to which element causes the anisotropy.", "Orbital moments are means over a site's atoms, projected on orthogonalised (Löwdin) atomic orbitals, in second variation, and positive where parallel to the atom's spin.", "The elements' parts add up to far more than the first part, as second order isn't enough, so second variation may be far off a self-consistent result.", "The dipolar part is summed over the spin density of the run without spin–orbit coupling. It leaves out each atom's field on itself, taking an atom to be all the points that lie nearest to it.", "In its projected form, r²SCAN sees the spin density only along the direction that is being tested, so a tilt of the spins away from that direction has no exchange field.", "By the DFT code's own check, second variation's spin–orbit part may be off even in sign, through terms of higher order in the coupling or too coarse a k-mesh.", "The finest k-mesh has 4,374 points. The directions' energies are summed on it by tetrahedra, which have no smearing but converge more slowly with the k-mesh. The density, the spin and orbital moments and the elements' shares have a Gaussian smearing of 0.1 eV. The PAW data and the cutoff, of 627 eV, are the defaults of the DFT code."]}, "run_times": {"this_property": ["r²SCAN single point (24 atoms, 162 k-points, spin-polarised): 31 s on 16 vCPUs (Intel Xeon).", "NumPy and SciPy, dipolar sum over the spin density: 8 s on 16 vCPUs (Intel Xeon).", "r²SCAN single point with force-theorem magnetic anisotropy, continued from the converged state, 3 runs (24 atoms, 162 k-points, spin-polarised): from 2.1 min to 14 min (4,374-point k-mesh for the non-self-consistent bands) on 16 vCPUs (Intel Xeon), summing to 21 min.", "Together these used 5.9 vCPU-hours."]}}